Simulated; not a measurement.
{"fragment": "RuCl2(CO)2", "formula": "RuC2O2Cl2", "face": "Ru(0001)", "about": "Part of a network of reactions for the thermal atomic layer deposition of Ru on itself. The slab was cut from the crystal at rev-vdW-DF2's lattice (a = 2.711, c = 4.276 Å), and is 6.4 Å thick, with its lowest 50% of atoms held. In rev-vdW-DF2's tests of this slab with Cl, CO and an adatom, a finer k-mesh than the energies' moved an energy of adsorption by up to 0.01 eV (0.5%), a wider cell (where the site was the same) by 0.01 eV (0.6%), and more held layers by 0.07 eV (3.3%), where the percentages are of those energies' mean size.", "method": "Plane-wave PAW DFT. rev-vdW-DF2 made the structures and vibrations, from starts that learned potentials proposed, and r²SCAN+rVV10, optB88-vdW and RPBE are single points on those structures. optB88-vdW is close kin to rev-vdW-DF2, so their agreement shows little, and RPBE has no dispersion, so it binds large fragments too weakly. A star marks what is adsorbed. Each fragment is alone in its cell on a clean face, where a film that grows is crowded and rough. Energies are electronic, with no zero-point energy unless they say so. The slab is Ru64, with its lowest 32 atoms held, in a cell of 1.02 nm² by 22.5 Å, with a dipole correction. Its k-mesh is 2×2 shifted for structures and 3×3 shifted for energies, which are extrapolated from a Gaussian smearing of 0.2 eV. Each energy had a search for lower electronic states. rev-vdW-DF2's also tested for a magnet, and the other methods have spin only where it found one. Free molecules and solids were relaxed in rev-vdW-DF2 too, in cells and meshes of their own, and each method has one cutoff for them and the slab. Atoms count as bonded within 1.22 times the sum of their covalent radii plus 0.1 Å, and hollows of different stacking aren't told apart. Wavenumbers are with the slab held still, so by the reduced mass the stretch of a bond to one of its atoms is too low, by up to about half where that atom is much the lighter.", "search": "The learned potential PET-MAD relaxed 112 starts, which were made by docking it at random sites. It then tried 96 changes to the lowest. Another learned potential relaxed 144 more starts. DFT relaxed 5 of the proposed structures.", "known_errors": ["Against 9 binding energies of H, O and small molecules on Ru, Rh and Ir, derived from measurements, the mean absolute error was 0.33 eV (29% of the mean size) in rev-vdW-DF2, 0.49 (43%) in r²SCAN+rVV10, 0.33 (29%) in optB88-vdW and 0.29 (25%) in RPBE. In rev-vdW-DF2, all of them were too strong. RPBE's error is mostly that of NH₃ and two alkanes, which it binds too weakly or not at all. In rev-vdW-DF2, 7 differences between them of over 0.2 eV (0.61 on average) were 25% off, and 100% had the right sign. So rev-vdW-DF2 missed our pass mark (0.2 eV and 25%, with differences under 50% off and 85% right in sign). Trends between faces are barely tested. No measured case had a halogen, a precursor or a large ligand, or was on Mo or a compound.", "In all 26 whole reactions that were checked against tabulated enthalpies (of metal halides, carbonyls and RuO₄), all four methods put the way from the gaseous precursor to the film too far uphill, by a mean 1.6 to 1.9 eV a molecule (47% to 57% of the mean size). Their spread doesn't show this error, and how it's shared among the steps is unknown.", "A random 75 early fragments were searched again, about three times as hard and from another seed. In rev-vdW-DF2 that found a state over 0.1 eV lower (3% of a mean formation energy) in 6 of them, by at most 0.8 eV. The larger ones among them had had about 50 to 65 starts on PET-MAD, where later ones have 112."], "first_starts_that_became_something_else_on_PET-MAD": {"RuCl(CO)2* + Cl*": 28, "RuCl2(CO)* + CO*": 9}, "formation_energy_eV": {"reaction": "Ru(solid) + 2 CH4(g) + 2 H2O(g) + 2 HCl(g) → RuCl2(CO)2* + 7 H2(g)", "rev-vdW-DF2": -0.18, "r²SCAN+rVV10": -0.19, "optB88-vdW": -0.42, "RPBE": 1.68, "range": "2.10 eV, 340% of their mean size (0.24 eV without RPBE)", "signs": "differ, but only by RPBE's"}, "in_rev-vdW-DF2": {"bonded": "Ru to 3 Ru; C to 1 Ru (×2); Cl to 2 Ru (×2)", "bonds_to_the_slab_Å": {"Ru1–Ru(s)": [2.43, 2.71, 2.71], "C2–Ru(s)": [2.05], "C4–Ru(s)": [2.05], "Cl6–Ru(s)": [2.5, 2.56], "Cl7–Ru(s)": [2.5, 2.56]}, "own_bonds_Å": {"Ru1–C2": 2.01, "C2–O3": 1.18, "Ru1–C4": 2.01, "C4–O5": 1.18, "Ru1–Cl6": 2.63, "Ru1–Cl7": 2.63}, "bader_charge_e": -1.1, "bader_charges_e": {"Ru1": 0.53, "C2": 0.73, "O3": -1.08, "C4": 0.73, "O5": -1.08, "Cl6": -0.46, "Cl7": -0.46}, "work_function_eV": {"clean": 5.3, "with_it": 5.6}, "d_band_centre_of_the_bonded_atoms_when_clean_eV": -1.46, "largest_move_of_a_slab_atom_Å": 0.16, "wavenumbers_cm-1": "51 64 83 92 111 124 134 156 188 193 207 207 217 336 391 399 414 452 459 1766 1790", "structure_Å": "Ru1 0.00 0.00 2.07; C2 1.93 0.55 2.20; O3 2.65 0.75 3.11; C4 0.49 -1.94 2.20; O5 0.67 -2.67 3.11; Cl6 -0.80 2.50 2.14; Cl7 -2.56 -0.56 2.14; Ru(s) 0.48 -1.85 0.15; Ru(s) -0.86 0.50 -0.15; Ru(s) 1.84 0.51 0.15; Ru(s) -2.21 2.87 0.03; Ru(s) 0.45 2.90 0.01; Ru(s) -2.28 -1.84 0.01; Ru(s) -3.59 0.48 0.03"}, "run_times": ["a search for a fragment's poses with the learned potential PET-MAD (71 atoms): 503 s on 16 vCPUs (AMD EPYC).", "relaxations with a learned potential, and not DFT (71 atoms): 28 s on one shared H100.", "rev-vdW-DF2 relaxation of a slab, 6 runs (64 to 71 atoms): 29 to 201 s each on 16 vCPUs (AMD EPYC).", "rev-vdW-DF2 single point on a slab, with a search for lower electronic states, 3 runs (64 to 71 atoms): 16 to 310 s each on 16 vCPUs (AMD EPYC).", "r²SCAN+rVV10 single point on a slab, with a search for lower electronic states, 2 runs (64 to 71 atoms): 113 to 130 s each on 16 vCPUs (AMD EPYC).", "optB88-vdW single point on a slab, with a search for lower electronic states, 2 runs (64 to 71 atoms): 32 to 50 s each on 16 vCPUs (AMD EPYC).", "RPBE single point on a slab, with a search for lower electronic states, 2 runs (64 to 71 atoms): 24 to 39 s each on 16 vCPUs (AMD EPYC).", "rev-vdW-DF2 force constants of an adsorbate by finite differences in the DFT code, 2 runs (71 atoms): 330 to 432 s each on 16 vCPUs (AMD EPYC)."]}